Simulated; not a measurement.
{"formula": "Ni3S4", "space_group": "Fd-3m", "property": "relaxed structure and ground state", "method": {"name": "revPBE+D3", "program": "dft", "in_general": "The crystal is relaxed with density functional theory in a plane-wave PAW code, using revPBE+D3, with spin. That is revPBE, a GGA functional, with the D3(BJ) correction for dispersion forces. DFT starts from a learned potential's guess (PET-MAD or PET-OMat) where that lies near the starting structure, and from the starting structure too where the guess goes far. A few collinear magnetic orders are tried wherever a moment survives, and the relaxation keeps the starting symmetry unless such an order lowers it. All this is at 0 K, for perfectly ordered crystals, without zero-point energy, spin–orbit coupling or a Hubbard U."}, "caution": "Some of these results are doubtful; see the notes after them.", "values": {"volume_Å3_per_atom": 14.5, "density_g_per_cm3": 4.98, "formation_energy_eV_per_atom": -0.488, "band_gap_eV": 0.0, "magnetic_order": "none"}, "structure": {"origin_choice": 2, "cell": {"a": 9.329}, "sites": [["Ni", "8a", 0.125, 0.125, 0.125], ["Ni", "16d", 0.5, 0.5, 0.5], ["S", "32e", 0.2583, 0.2583, 0.2583]], "relaxed_in": "revPBE+D3", "starting_structure": "a measured one from the Crystallography Open Database", "before_relaxation": {"space_group": "Fd-3m", "origin_choice": 2, "cell": {"a": 9.457}, "sites": [["Ni", "8a", 0.125, 0.125, 0.125], ["Ni", "16d", 0.5, 0.5, 0.5], ["S", "32e", 0.26, 0.26, 0.26]]}}, "measured": ["Measured at an unlisted temperature: a = 9.457 Å (Arkiv for Mineralogi och Geologi 24, 1, 1947; COD 9009863). Cells that old were often given in kX units, and so may be 0.2% too short. The relaxed volume is 4.0% smaller. In the measured cell, the relaxed fractional coordinates put every atom within 0.03 Å of its measured place."], "notes_on_the_results": {"notes": ["Relaxed Ni₃S₄: space group Fd-3m, 14 atoms in the primitive cell, 14.50 Å³ per atom, 4.98 g/cm³", "Neighbours: Ni1 has 4 S at 2.15 Å [NiS₄ tetrahedron]. Ni2 has 6 S at 2.26 Å [NiS₆ octahedron, angles 86 to 94°]. S has 4 Ni (1 at 2.15 and 3 at 2.26 Å). The shortest Ni–Ni distance is 3.30 Å.", "Formation energy: −0.488 eV per atom, from ferromagnetic fcc Ni (space group Fm-3m) and orthorhombic S₈ (space group Fddd).", "D3's coefficients for Ni aren't steady in this crystal. As its lengths go from 85% to 102%, their change moves D3's energy by 39 meV per atom, by the program s-dftd3. In our tests of HSE06+D3, crystals in which it moved by over 8 meV per atom typically came out 2% larger in volume than in r²SCAN+rVV10, and others 3% smaller. So this cell and its energy may be false.", "Magnetism: no moments. No lower state came from starting with parallel or opposed spins.", "Band gap (revPBE+D3): none, so it is a metal. The density of states at the Fermi level, averaged over about 0.1 eV, is 0.63 per eV per atom."], "on_the_method": {"caveats": ["D3's coefficients for Ni aren't steady in this crystal. As its lengths go from 85% to 102%, their change moves D3's energy by 39 meV per atom, by the program s-dftd3. In our tests of HSE06+D3, crystals in which it moved by over 8 meV per atom typically came out 2% larger in volume than in r²SCAN+rVV10, and others 3% smaller. So this cell and its energy may be false.", "D3's coefficients change steeply with this crystal's size, which may have given it a false cell, energy, modulus or magnetic order."]}}, "run_times": {"this_calculation": ["revPBE+D3 single point, 11 runs (14 atoms): from 6 s (4×4×4 k-mesh, spin-polarised) to 19 s (6×6×6 k-mesh, spin-polarised, light settings) on 4 vCPUs (AMD EPYC), summing to 1.8 min.", "revPBE+D3 single point, 3 runs (28 atoms, 108 k-points, spin-polarised, light settings): 13 to 21 s each on 16 vCPUs (AMD EPYC), summing to 50 s.", "revPBE+D3 relaxation (14 atoms, 6×6×6 k-mesh, 4 steps): 6 s on 4 vCPUs (AMD EPYC).", "revPBE+D3 single point with band energies (14 atoms, 6×6×6 k-mesh, bands at 45 k-points): 9 s on 4 vCPUs (AMD EPYC).", "s-dftd3, D3 dispersion energies at several volumes (14 atoms): 1 s on 4 vCPUs (AMD EPYC).", "Together these used 22 vCPU-minutes."]}}